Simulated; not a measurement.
{"formula": "Mg2AsN3", "space_group": "Cmc2_1", "property": "Seebeck coefficient against doping and temperature", "of": {"carriers": "electrons"}, "method": {"name": "Boltzmann equation at a constant relaxation time, on HSE06's bands with spin–orbit coupling, as our own script fitted them to its levels and r²SCAN's", "program": "The DFT code and BoltzTraP2 26.3.1"}, "notes": ["BoltzTraP2 interpolated the bands from 285 k-points that symmetry leaves distinct, and misses further points near the edges by about 3 meV.", "Each mass is that of one parabolic band with as many electrons and the same conductivity or Seebeck coefficient.", "The values without an axis are for grains of all orientations side by side.", "While one sign of carrier conducts, the coefficient depends on how the relaxation time changes with energy, and not on its length. The second set of values has scattering in proportion to the density of states, which in doped crystals missed measurements by more, nearly always falling short, and sometimes had the wrong sign.", "The highest power factor is sought among the dopings of 10¹⁷ to 10²¹ per cm³ that give the coefficient the carriers' own sign, and leave the Fermi level within 0.5 eV of the gap.", "Doping only moves the Fermi level in the static crystal's bands, which is crude at 10²¹ per cm³. Phonon drag and polarons are left out, and whether the crystal can be so doped or so heated isn't calculated.", "The remaining notes are on the crystal's structure and ground state.", "The gap in r²SCAN is typically 20 to 30% too narrow, by our tests."], "caution": "Some of these results are doubtful; see the notes after them.", "structure": {"cell": {"a": 9.93, "b": 5.745, "c": 5.036}, "sites": [["Mg", "8b", 0.1661, 0.163, 0], ["As", "4a", 0, 0.3334, 0.5005], ["N", "4a", 0, 0.3675, 0.8674], ["N", "8b", 0.1494, 0.1884, 0.4138]], "relaxed_in": "r²SCAN", "starting_structure": "a calculated one, made by putting other elements into a structure from the Materials Project or the Crystallography Open Database and relaxing it with the learned potential PET-OMat"}, "values": {"net_doping_per_cm3": [1e+18, 1e+19, 1e+20, 1e+21], "seebeck_coefficient_microvolt_per_K": {"300 K": [-334, -153, -41, null], "600 K": [-425, -233, -80, null], "900 K": [-478, -284, -115, null]}, "seebeck_coefficient_with_scattering_by_density_of_states_microvolt_per_K": {"300 K": [-285, -114, -23, null], "600 K": [-375, -186, -48, null], "900 K": [-426, -233, -72, null]}, "seebeck_coefficient_by_axis_microvolt_per_K": {"a": {"300 K": [-335, -153, -41, null], "600 K": [-425, -232, -80, null], "900 K": [-478, -283, -114, null]}, "b": {"300 K": [-334, -153, -42, null], "600 K": [-425, -233, -81, null], "900 K": [-479, -284, -115, null]}, "c": {"300 K": [-334, -153, -41, null], "600 K": [-424, -232, -80, null], "900 K": [-478, -283, -114, null]}}, "conductivity_over_relaxation_time_1e18_per_ohm_m_s": {"300 K": [0.095, 0.94, 8.5, null], "600 K": [0.092, 0.91, 8.4, null], "900 K": [0.088, 0.88, 8.2, null]}, "conductivity_over_relaxation_time_by_axis_1e18_per_ohm_m_s": {"a": {"300 K": [0.087, 0.86, 7.8, null], "600 K": [0.084, 0.83, 7.6, null], "900 K": [0.081, 0.8, 7.4, null]}, "b": {"300 K": [0.093, 0.92, 8.4, null], "600 K": [0.09, 0.89, 8.3, null], "900 K": [0.087, 0.86, 8.1, null]}, "c": {"300 K": [0.11, 1.0, 9.4, null], "600 K": [0.1, 1.0, 9.2, null], "900 K": [0.098, 0.97, 9.0, null]}}, "fermi_level_above_the_conduction_band_bottom_eV": {"300 K": [-0.03, 0.05, 0.25, null], "600 K": [-0.12, 0.01, 0.24, null], "900 K": [-0.24, -0.05, 0.23, null]}, "conductivity_mass_in_electron_masses": {"300 K": [0.3, 0.3, 0.33, null], "600 K": [0.31, 0.31, 0.34, null], "900 K": [0.32, 0.32, 0.34, null]}, "seebeck_mass_in_electron_masses": {"300 K": [0.29, 0.29, 0.3, null], "600 K": [0.29, 0.29, 0.3, null], "900 K": [0.3, 0.3, 0.31, null]}, "highest_power_factor_over_relaxation_time_1e10_W_per_m_K2_s": {"300 K": 2.2, "600 K": 6.1, "900 K": 11}, "doping_at_that_power_factor_per_cm3": {"300 K": 1e+19, "600 K": 4e+19, "900 K": 7e+19}, "seebeck_coefficient_at_that_power_factor_microvolt_per_K": {"300 K": -130, "600 K": -134, "900 K": -138}, "gap_of_these_bands_eV": 4.1}, "ground_state": {"method": "r²SCAN", "program": "dft", "energy_above_hull_meV_per_atom": 0, "magnetic_order": "none"}, "notes_on_the_results": {"notes": ["The bands are r²SCAN's, corrected by a fit to HSE06's own levels at 42 k-points. Near the edges the fit misses a point that is left out of it by about 2 meV, on average.", "The bands have a gap of 4.10 eV, against a gap of 3.26 eV in r²SCAN with spin–orbit coupling.", "Within 0.3 eV of their bottom, the conduction bands have minima at Γ (one valley).", "A null Seebeck coefficient at one doping is where the Fermi level would lie over 0.5 eV beyond the gap, which wasn't calculated."], "on_the_method": {"known_error": "In our only tests with gaps over 1 eV in r²SCAN, on three oxides and TiCoSb, whose gaps reach 2.2 eV, it fell short of all 14 measured coefficients, typically by a third."}}, "run_times": {"this_property": ["r²SCAN+SOC single point with band energies, 7 runs (12 atoms, 72 k-points): from 11 s (bands at 12 k-points) to 31 s (bands at 76 k-points) on 16 vCPUs (AMD EPYC), summing to 2.1 min.", "Gaussian-process model of a hybrid's correction to the bands, 3 runs: 3 s each on 4 vCPUs (AMD EPYC), summing to 9 s.", "HSE06+SOC single point with band energies, 2 runs (12 atoms, 36 k-points, light settings): 1.9 min (bands at 12 k-points) and 2.1 min (bands at 18 k-points) on 16 vCPUs (AMD EPYC).", "BoltzTraP2, band interpolation and Boltzmann transport (12 atoms, 14 bands, 285 irreducible k-points): 7 s on 4 vCPUs (AMD EPYC).", "BoltzTraP2, band interpolation and search for valleys (12 atoms, 14 bands, 285 irreducible k-points): 3 s on 4 vCPUs (AMD EPYC).", "Together these used 1.7 vCPU-hours."]}}